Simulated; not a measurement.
{"formula": "Tl3OsBr2Cl6", "space_group": "C2/m", "property": "effective masses", "method": {"name": "r²SCAN+rVV10 without spin–orbit coupling or phonons, as the bare bands' conductivity masses, averaged over each edge's carriers at 300 K", "program": "The DFT code and BoltzTraP2 26.3.1"}, "notes": ["A carrier's mass is the harmonic mean over directions.", "The distance to the next band is the least at one k-point, among the states within 0.1 eV of the edge.", "Spin–orbit coupling on its heavy atoms can change the masses markedly.", "The moments are held in their order, which a real crystal may have lost at 300 K. Another order, even of nearly the same energy, can halve or double a heavy mass.", "The remaining notes are on the crystal's structure and ground state.", "The ground state's two gaps alone don't show whether spin–orbit coupling has inverted the bands.", "Without a U, the gap in r²SCAN+rVV10 of a compound with moments on an open d shell can be several times too narrow.", "With spin–orbit coupling a gap in r²SCAN+rVV10 is usually too narrow, unless the bands are inverted, so it needn't be nearer the real one than the gap without.", "The magnetic orders were compared without spin–orbit coupling, which is strong on Os, and can change which is lowest.", "r²SCAN+rVV10 can choose the wrong magnetic order, or give one to a crystal that really has none."], "caution": "Some of these results are doubtful; see the notes after them.", "values": {"electron_mass_mₑ": 3.9, "electron_masses_by_direction_mₑ": {"along b": 2.1, "at 4° from the normal to the bc plane": 5.4, "at 4° from c": 10}, "electron_density_of_states_mass_mₑ": 6.7, "effective_density_of_conduction_states_at_300_K_per_cm3": 4.3e+20, "distance_to_the_next_conduction_band_of_its_spin_eV": 0.0, "hole_mass_mₑ": 2.6, "hole_masses_by_direction_mₑ": {"at 31° from [101]": 1.7, "along b": 2.3, "at 20° from [10−1]": 7.8}, "hole_density_of_states_mass_mₑ": 2.2, "effective_density_of_valence_states_at_300_K_per_cm3": 8.2e+19, "distance_to_the_next_valence_band_of_its_spin_eV": 0.06}, "structure": {"cell": {"a": 15.78, "b": 8.237, "c": 5.496, "beta": 92.98}, "sites": [["Tl", "2a", 0, 0, 0], ["Tl", "4f", 0.25, 0.25, 0.5], ["Os", "2d", 0, 0.5, 0.5], ["Br", "4i", 0.1999, 0, 0.06], ["Cl", "4i", 0.3866, 0, 0.7479], ["Cl", "8j", 0.0691, 0.3007, 0.7298]], "relaxed_in": "r²SCAN+rVV10", "starting_structure": "a calculated one from the Alexandria database"}, "ground_state": {"method": "r²SCAN+rVV10", "program": "dft", "energy_above_hull_meV_per_atom": 92, "magnetic_order": "antiferromagnetic"}, "notes_on_the_results": {"notes": ["HSE06 puts a band edge in another valley, so the masses may differ from these.", "The gap of these bands, 0.36 eV, is well under HSE06's, 0.70, so their edges may be other states than the real ones, or have other shapes.", "The magnetic cell is twice as large as the crystal's primitive cell. That folds the bands, so the next band can be the same one, brought from another wavevector."], "on_the_method": {"known_error": "We have no test on magnets or on bands as narrow as its electrons', whose masses depend strongly on the functional, and whose real carriers often hop as small polarons."}}, "run_times": {"this_property": ["r²SCAN+rVV10 single point with band energies, 6 runs (24 atoms, 60 k-points, spin-polarised): from 91 s (bands at 54 k-points) to 4.0 min (bands at 320 k-points) on 16 vCPUs (Intel Xeon), summing to 14 min.", "BoltzTraP2, band interpolation and Boltzmann transport (24 atoms, 18 bands, 476 irreducible k-points): 22 s on 4 vCPUs (AMD EPYC).", "Together these used 3.8 vCPU-hours."]}}